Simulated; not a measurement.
{"formula": "CaMg3SiN4", "space_group": "I4_1/a", "property": "relaxed structure and formation energy", "method": {"name": "r²SCAN", "program": "dft", "known_error": "On compounds other than oxides and halides in our tests, it missed measured formation enthalpies by 0.06 eV per atom and volumes by 1.6% on average. Its competing phases and elements may have used any of our builds. Put on one zero, their energies agreed within 0.13 meV per atom in nine of ten, but about one magnetic run in fifty ended in another state."}, "notes": ["A learned potential took the relaxation's first steps, and DFT finished it. No distortion of lower symmetry was looked for, except any that an order of spins or orbitals brings, so the crystal may be unstable against one.", "The hull is built from a list of measured and predicted phases of these elements, in the same method. Most of those were relaxed by a learned potential and then loosely by DFT, which in a few left the potential's cell as it was.", "A label such as Mg1 counts that element's sites, in the structure's order.", "The formation energy is relative to fcc Ca, hcp Mg, diamond Si and N₂ molecules.", "Our list of phases has no other structure of this formula, so none was compared.", "The gap in r²SCAN is typically 20 to 30% too narrow, by our tests."], "structure": {"origin_choice": 2, "cell": {"a": 11.376, "c": 13.413}, "sites": [["Ca", "16f", 0.2255, 0.0148, 0.4037], ["Mg", "16f", 0.0067, 0.3841, 0.3221], ["Mg", "16f", 0.0155, 0.0886, 0.0605], ["Mg", "16f", 0.0294, 0.094, 0.5612], ["Si", "16f", 0.0399, 0.0693, 0.8032], ["N", "16f", 0.0398, 0.3992, 0.9137], ["N", "16f", 0.0539, 0.4289, 0.699], ["N", "16f", 0.0877, 0.4226, 0.1843], ["N", "16f", 0.0992, 0.42, 0.4537]], "relaxed_in": "r²SCAN", "before_relaxation": {"source": "a measured one from the Crystallography Open Database", "space_group": "I4_1/a", "origin_choice": 2, "cell": {"a": 11.423, "c": 13.445}, "sites": [["Ca", "16f", 0.2296, 0.0141, 0.4113], ["Mg", "16f", 0.0038, 0.3855, 0.3215], ["Mg", "16f", 0.0172, 0.0889, 0.0604], ["Mg", "16f", 0.0284, 0.0944, 0.5616], ["Si", "16f", 0.038, 0.0703, 0.8044], ["N", "16f", 0.0412, 0.4005, 0.915], ["N", "16f", 0.0543, 0.4276, 0.6993], ["N", "16f", 0.0862, 0.4234, 0.1845], ["N", "16f", 0.098, 0.4192, 0.4522]]}}, "values": {"formation_energy_eV_per_atom": -1.2, "energy_above_hull_meV_per_atom": 0, "cohesive_energy_eV_per_atom": 4.65, "band_gap_eV": 3.09, "gap_is_direct": false, "least_direct_gap_eV": 3.27, "density_g_per_cm3": 3.02, "volume_Å3_per_atom": 12.05, "magnetic_order": "none", "dimensions_of_bonding": 3, "is_polar": false, "nearest_neighbours_Å": {"Si–N": 1.75, "Mg–N": 1.97, "Ca–N": 2.53}, "neighbours": {"Ca": "7 N at 2.53 to 3.18 Å, 5 Mg at 3.06 to 3.20 Å and 3 Si (1 at 3.14, 1 at 3.22 and 1 at 3.29 Å) [3 more N at 3.71 to 3.81 Å]", "Mg1": "5 N (4 at 2.08 to 2.25 and 1 at 2.57 Å)", "Mg2 and Mg3": "4 N at 1.97 to 2.20 Å [MgN₄, with angles of 83 to 127°]", "Si": "4 N (1 at 1.75, 2 at 1.76 and 1 at 1.77 Å) [SiN₄ tetrahedron, angles 104 to 118°]", "N1": "1 Si at 1.77 Å, 4 Mg (3 at 2.07 to 2.20 and 1 at 2.57 Å) and 1 Ca at 2.55 Å", "N2 and N3": "1 Si at 1.76 Å, 3 Mg at 1.97 to 2.25 Å and 2 Ca (1 at 2.53 to 2.58 and 1 at 2.91 to 3.18 Å)", "N4": "1 Si at 1.75 Å, 3 Mg (1 at 2.06, 1 at 2.10 and 1 at 2.14 Å) and 2 Ca at 2.62 and 2.65 Å"}, "shortest_distances_of_other_pairs_Å": {"Mg–Mg": 2.61, "Mg–Si": 2.64, "Ca–Ca": 3.38}, "lowest_mixture_of_other_formulas": [{"formula": "Mg3N2", "space_group": "Ia-3", "share_of_atoms": 0.417, "formation_energy_eV_per_atom": -0.922, "structure_is_from": "the Materials Project"}, {"formula": "Ca4MgSi2N6", "space_group": "Fddd", "share_of_atoms": 0.361, "formation_energy_eV_per_atom": -1.33, "structure_is_by_analogy": true}, {"formula": "MgSiN2", "space_group": "Pna2_1", "share_of_atoms": 0.222, "formation_energy_eV_per_atom": -1.369, "structure_is_from": "the Materials Project"}], "energy_above_that_mixture_meV_per_atom": -31}, "measured": ["Measured at an unlisted temperature: a = 11.423 Å and c = 13.445 Å (Schmiechen et al., Chemistry of Materials, 2014; COD 4001935). The relaxed volume is 1.1% smaller. In the measured cell, the relaxed fractional coordinates put every atom within 0.12 Å of its measured place.", "Measured: volume 12.18 Å³/atom (293 K, diffraction)."], "notes_on_the_results": {"notes": ["Through its 7 N, Ca shares faces with 2 Ca, edges with 6 Mg and 3 Si, and corners with 10 Mg and 1 Si. Through its 5 N, Mg1 shares edges with 2 Ca, 3 Mg and 2 Si, and corners with 4 Ca, 6 Mg (Mg–N–Mg 97 to 160°) and 1 Si. Through its 4 N, Mg2 shares edges with 1 Ca, 2 Mg and 1 Si, and corners with 4 Ca, 6 Mg (Mg–N–Mg 97 to 152°) and 2 Si. Through its 4 N, Mg3 shares edges with 3 Ca and 2 Mg, and corners with 2 Ca, 4 Mg (Mg–N–Mg 95 to 160°) and 4 Si. Through its 4 N, Si shares edges with 3 Ca and 3 Mg, and corners with 1 Ca and 7 Mg.", "The relaxed crystal is itself among the listed phases, one from the Materials Project, and the Materials Project or the COD lists a sample in its space group.", "No moments survive from a start with parallel spins.", "The band gap is indirect, from a point near k = (0.75, 0.17, 0.08) to Γ. The least direct gap lies at Γ. Here k is in the reciprocal axes of the conventional cell."]}, "run_times": {"relaxation_and_ground_state": ["The learned potential PET-MAD, first guess at the structure, which DFT may not use (72 atoms): 18 s on 4 vCPUs (Intel Xeon).", "r²SCAN single point (72 atoms, 16 k-points, spin-polarised): 83 s on 4 vCPUs (Intel Xeon Platinum 8375C).", "r²SCAN single point (72 atoms, 4×4×4 k-mesh): 20 s on 16 vCPUs (AMD EPYC).", "r²SCAN relaxation (72 atoms, 16 k-points, 6 steps): 4 s on one H100 GPU.", "r²SCAN single point with band energies, 2 runs (72 atoms, 16 k-points): 16 s (bands at 13 k-points) and 27 s (bands at 14 k-points) on 16 vCPUs (AMD EPYC).", "Together these used 24 vCPU-minutes and 4 s of an H100."]}}